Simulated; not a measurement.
{"formula": "Ba3Fe2RuO9", "space_group": "P-3m1", "property": "magnetic ground state among collinear orders", "method": {"name": "r²SCAN+U (U = 2.5 eV on Fe)", "program": "dft", "known_error": "On oxides and halides with a U in our tests, it told rightly whether a magnet has a net moment or is an antiferromagnet in 158 of 184, missed measured ordered moments by 0.3 μB on average, and gave an order to 10 of 11 that really have none. Its competing phases and elements may have used one too. Put on one zero, their energies agreed within 0.13 meV per atom in nine of ten, but about one magnetic run in fifty ended in another state."}, "notes": ["The moments are spins alone, and a site's is that within a sphere whose radius is about 0.4 of its atom's shortest bond. That holds only a third to three quarters of a 4d or 5d ion's spin.", "A label such as O2 counts that element's sites, in the structure's order.", "The polarisation is averaged over about 0.1 eV."], "caution": "Some of these results are doubtful; see the notes after them.", "values": {"magnetic_order": "ferrimagnetic", "kind_of_order_is_decided_in_this_method": true, "net_moment_μB_per_formula_unit": 2.0, "magnetisation_T": 0.12, "site_moments_μB": {"Fe": [3.82, -3.82], "Ru": 1.06, "O2": [0.11, 0.04]}, "spin_polarisation_at_fermi_level_percent": 100, "whole_band_gap_of_the_insulating_spin_eV": 1.26, "list_of_orders": [{"order": "the ground state's order (spins opposed in all of the Fe–Fe pairs at 3.93 Å and half of the Fe–Ru pairs at 4.04 Å)", "energy_meV_per_magnetic_atom": -41}, {"order": "spins opposed in all of the Fe–Fe pairs at 3.93 Å and all of the Fe–Ru pairs at 4.04 Å", "energy_meV_per_magnetic_atom": -29}, {"order": "spins opposed in 2/3 of the Fe–Fe pairs at 3.93 Å and 2/3 of the Fe–Ru pairs at 4.04 Å (1.3 μB on Ru)", "energy_meV_per_magnetic_atom": -28}, {"order": "Fe opposed to Ru (spins opposed in none of the Fe–Fe pairs at 3.93 Å and all of the Fe–Ru pairs at 4.04 Å) (1.4 μB on Ru)", "energy_meV_per_magnetic_atom": -17.2}, {"order": "parallel spins (1.5 μB on Ru)", "energy_meV_per_magnetic_atom": 0}]}, "structure": {"cell": {"a": 5.685, "c": 6.991}, "sites": [["Ba", "1a", 0, 0, 0], ["Ba", "2d", "1/3", "2/3", 0.3329], ["Fe", "2d", "1/3", "2/3", 0.8529], ["Ru", "1b", 0, 0, 0.5], ["O", "3e", 0.5, 0, 0], ["O", "6i", 0.1609, 0.8391, 0.6587]], "relaxed_in": "r²SCAN+U (U = 2.5 eV on Fe)", "starting_structure": "a calculated one from the Alexandria database"}, "ground_state": {"method": "r²SCAN+U", "program": "dft", "energy_above_hull_meV_per_atom": 7}, "notes_on_the_results": {"notes": ["By their coarse meshes of k-points, the list's energies can be several meV off.", "The crystal lies 7 meV per atom above another structure of this formula, one built by analogy with a form of Ba₃Fe₂WO₉, in space group P6_3mc.", "Spins are opposed in all of the Fe–Fe pairs at 3.87 Å and in half of the Fe–Ru pairs at 4.11 Å. The pairs that O bridges at over 140° are Fe–O–Fe at 3.87 Å (180°), all opposed; and Fe–O–Ru at 4.11 Å (176°), half opposed.", "This is the lowest state found from 11 collinear starts. The list's distances and energies, per Fe or Ru atom, are from rougher runs with fewer k-points, on the structure relaxed from parallel spins. With the two compared states relaxed and with the full k-points, this state lies 115 meV per Fe or Ru atom below parallel spins. The list leaves out further states, from −23 up.", "In its magnetic order, a distortion shifts atoms by up to 0.01 Å, which is averaged out in the structure that is given.", "The electrons with a U may settle in several states, and this is the lowest that a search found in this cell.", "The ground state's Fermi level lies about 0.2 eV below a gap of about 0.6 eV, with 1 hole between them for every 15 atoms. It is a half-metal, with its gap in the minority spin.", "The crystal comes out as a metal with its U, which suits insulators: a U favours moments, and an order of charges or orbitals that would open a gap can be missed.", "The ground state leaves out spin–orbit coupling, which is strong on Ru, and can change or remove the moments, and with them the order and any gap."]}}